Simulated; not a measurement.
{"fragment": "Al(CH3CH(CH2)CH3)Cl2", "formula": "AlC4H9Cl2", "abbreviations": {"CH3CH(CH2)CH3": "isobutyl, C4H9"}, "face": "RuAl(100)", "about": "Part of a network of reactions for the thermal atomic layer deposition of RuAl on itself. The slab was cut from the crystal at rev-vdW-DF2's lattice (a = 2.993 Å), and is 8.8 Å thick, with its lowest 57% of atoms held and Al outermost. In rev-vdW-DF2 it had the lowest surface energy of 8 endings of 5 low-index faces that aren't polar, each in its smallest cell, at chemical potentials midway between those of the film's equilibria with its two neighbouring solids. In rev-vdW-DF2's tests of this slab with Cl, CO and an adatom, a finer k-mesh than the energies' moved an energy of adsorption by up to 0.02 eV (0.9%), a wider cell (where the site was the same) by 0.02 eV (0.9%), and more held layers by 0.02 eV (1.2%), where the percentages are of those energies' mean size.", "method": "Plane-wave PAW DFT. rev-vdW-DF2 made the structures and vibrations, from starts that learned potentials proposed, and r²SCAN+rVV10, optB88-vdW and RPBE are single points on those structures. optB88-vdW is close kin to rev-vdW-DF2, so their agreement shows little, and RPBE has no dispersion, so it binds large fragments too weakly. A star marks what is adsorbed. Each fragment is alone in its cell on a clean face, where a film that grows is crowded and rough. Energies are electronic, with no zero-point energy unless they say so. The slab is Al48Ru36, with its lowest 48 atoms held, in a cell of 1.07 nm² by 27.5 Å, with a dipole correction. Its k-mesh is 2×2 shifted for structures and 3×3 for energies, which are extrapolated from a Gaussian smearing of 0.2 eV. Each energy had a search for lower electronic states. rev-vdW-DF2's also tested for a magnet, and the other methods have spin only where it found one. Free molecules and solids were relaxed in rev-vdW-DF2 too, in cells and meshes of their own, and each method has one cutoff for them and the slab. Atoms count as bonded within 1.22 times the sum of their covalent radii plus 0.1 Å, and hollows of different stacking aren't told apart. Wavenumbers are with the slab held still, so by the reduced mass the stretch of a bond to one of its atoms is too low, by up to about half where that atom is much the lighter.", "search": "The learned potential PET-MAD relaxed 112 starts, which were made by docking it at random sites. It then tried 96 changes to the lowest. Another learned potential relaxed 144 more starts. DFT relaxed 5 of the proposed structures.", "known_errors": ["Against 9 binding energies of H, O and small molecules on Ru, Rh and Ir, derived from measurements, the mean absolute error was 0.33 eV (29% of the mean size) in rev-vdW-DF2, 0.49 (43%) in r²SCAN+rVV10, 0.33 (29%) in optB88-vdW and 0.29 (25%) in RPBE. In rev-vdW-DF2, all of them were too strong. RPBE's error is mostly that of NH₃ and two alkanes, which it binds too weakly or not at all. In rev-vdW-DF2, 7 differences between them of over 0.2 eV (0.61 on average) were 25% off, and 100% had the right sign. So rev-vdW-DF2 missed our pass mark (0.2 eV and 25%, with differences under 50% off and 85% right in sign). Trends between faces are barely tested. No measured case had a halogen, a precursor or a large ligand, or was on Mo or a compound.", "In all 26 whole reactions that were checked against tabulated enthalpies (of metal halides, carbonyls and RuO₄), all four methods put the way from the gaseous precursor to the film too far uphill, by a mean 1.6 to 1.9 eV a molecule (47% to 57% of the mean size). Their spread doesn't show this error, and how it's shared among the steps is unknown.", "A random 75 early fragments were searched again, about three times as hard and from another seed. In rev-vdW-DF2 that found a state over 0.1 eV lower (3% of a mean formation energy) in 6 of them, by at most 0.8 eV. The larger ones among them had had about 50 to 65 starts on PET-MAD, where later ones have 112."], "first_starts_that_became_something_else_on_PET-MAD": {"Al(CH3CH(CH2)CH3)Cl* + Cl*": 5, "Al(CH3CH(CH2)CH3)* + 2 Cl*": 1}, "adsorption_energy_eV": {"reaction": "Al(CH3CH(CH2)CH3)Cl2(g) → Al(CH3CH(CH2)CH3)Cl2*", "rev-vdW-DF2": -2.35, "r²SCAN+rVV10": -2.45, "optB88-vdW": -2.45, "RPBE": -1.2, "range": "1.25 eV, 59% of their mean size (0.10 eV without RPBE)", "signs": "agree"}, "formation_energy_eV": {"reaction": "Al(solid) + 4 CH4(g) + 2 HCl(g) → Al(CH3CH(CH2)CH3)Cl2* + 4.5 H2(g)", "rev-vdW-DF2": -1.97, "r²SCAN+rVV10": -1.81, "optB88-vdW": -2.32, "RPBE": -0.14, "range": "2.18 eV, 140% of their mean size (0.51 eV without RPBE)", "signs": "agree"}, "desorption": {"about": "Whole, by detailed balance with an ideal gas, assuming that every collision sticks with no barrier, on 15 sites a nm². It may react sooner. The adsorbate's atoms vibrate harmonically on a rigid slab, with imaginary modes and those under 50 cm⁻¹ raised to that, which understates the entropy of what is loosely bound.", "°C": [200, 300, 400], "rev-vdW-DF2_zero_point_change_on_adsorbing_eV": -0.0, "free_energy_of_adsorption_at_10_Pa_eV": {"rev-vdW-DF2": [-0.92, -0.63, -0.34], "r²SCAN+rVV10": [-1.02, -0.73, -0.44], "optB88-vdW": [-1.02, -0.73, -0.44], "RPBE": [0.23, 0.52, 0.81]}, "log10_rate_constant_per_s": {"rev-vdW-DF2": [-6.0, -1.8, 1.2], "r²SCAN+rVV10": [-7.1, -2.6, 0.4], "optB88-vdW": [-7.0, -2.6, 0.4], "RPBE": [6.3, 8.4, 9.8], "range": [13.4, 11.0, 9.4], "range_without_RPBE": [1.1, 0.8, 0.8]}}, "in_rev-vdW-DF2": {"bonded": "Al to 4 Al and 1 Ru; Cl to 1 Al (×2)", "bonds_to_the_slab_Å": {"Al1–Ru(s)": [2.55], "Al1–Al(s)": [2.81, 2.81, 2.94, 2.96], "Cl15–Al(s)": [2.38], "Cl16–Al(s)": [2.38]}, "own_bonds_Å": {"Al1–C2": 1.99, "C2–C5": 1.54, "C5–C7": 1.53, "C5–C11": 1.53, "Al1–Cl15": 2.35, "Al1–Cl16": 2.36}, "bader_charge_e": -0.47, "bader_charges_e": {"Al1": 2.06, "C2": -0.66, "C5": 0.07, "C7": 0.02, "C11": 0.02, "Cl15": -0.89, "Cl16": -0.89}, "work_function_eV": {"clean": 3.36, "with_it": 3.88}, "d_band_centre_of_the_bonded_atoms_when_clean_eV": -1.24, "largest_move_of_a_slab_atom_Å": 0.57, "wavenumbers_cm-1": "38 44 64 74 77 100 133 144 178 182 198 202 237 264 307 315 350 378 420 606 636 802 890 933 939 991 1047 1140 1162 1176 1283 1298 1346 1364 1379 1426 1435 1447 1449 2746 2859 2916 2920 2923 2984 2986 2988 2991", "poses_and_their_eV_above_it_on_the_structures_mesh": [["Al to 4 Al and 1 Ru; Cl to 1 Al (×2)", 0.0], ["Al to 4 Al and 1 Ru; Cl to 1 Al (×2)", 0.06]], "structure_Å": "Al1 0.00 0.00 1.85; C2 -1.13 0.90 3.23; H3 -0.96 1.99 3.09; H4 -0.69 0.66 4.22; C5 -2.64 0.62 3.26; H6 -3.03 0.73 2.22; C7 -3.39 1.66 4.09; H8 -3.21 2.68 3.72; H9 -4.48 1.48 4.08; H10 -3.05 1.63 5.14; C11 -2.96 -0.80 3.73; H12 -2.60 -0.96 4.76; H13 -2.49 -1.56 3.09; H14 -4.05 -0.97 3.72; Cl15 0.30 -2.22 2.57; Cl16 2.16 0.63 2.56; Ru(s) -0.04 0.02 -0.69; Al(s) -0.50 2.26 0.04; Al(s) 2.21 0.49 0.19; Al(s) -2.29 -0.42 0.03; Al(s) 0.39 -2.23 0.19"}, "run_times": ["a search for a fragment's poses with the learned potential PET-MAD (100 atoms): 733 s on 16 vCPUs (AMD EPYC).", "relaxations with a learned potential, and not DFT (100 atoms): 33 s on one shared H100.", "rev-vdW-DF2 relaxation of a slab, 6 runs (84 to 100 atoms): 28 to 537 s each on 16 vCPUs (AMD EPYC, Intel Xeon).", "rev-vdW-DF2 single point on a slab, with a search for lower electronic states, 3 runs (84 to 100 atoms): 16 to 572 s each on 16 vCPUs (AMD EPYC, Intel Xeon).", "r²SCAN+rVV10 single point on a slab, with a search for lower electronic states, 2 runs (84 to 100 atoms): 105 to 246 s each on 16 vCPUs (AMD EPYC).", "optB88-vdW single point on a slab, with a search for lower electronic states, 2 runs (84 to 100 atoms): 30 to 206 s each on 16 vCPUs (AMD EPYC, Intel Xeon).", "RPBE single point on a slab, with a search for lower electronic states, 2 runs (84 to 100 atoms): 25 to 39 s each on 16 vCPUs (AMD EPYC).", "rev-vdW-DF2 force constants of an adsorbate by finite differences in the DFT code, 3 runs (100 atoms): 438 to 792 s each on 16 vCPUs (AMD EPYC)."]}